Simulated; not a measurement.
{"formula": "AlSiP3", "space_group": "Pnma", "property": "point defect", "of": {"defect": "As on P's site", "site": ["P", "4c", 0.1136, 0.25, 0.0878]}, "method": {"name": "HSE06 supercell at one k-point, with the atoms held where r²SCAN left them after a search in PBEsol, and corrected for its size", "program": "VASP 6.6.1, with our DFT code for the band gap and the permittivities, and pydefect 0.10.1 for the correction", "known_error": "This sort of defect wasn't checked systematically, but donors' levels deeper than 0.1 eV were 0.3 eV from measured ones on average, and anion vacancies' 0.5 eV."}, "notes": ["VASP then ran HSE06 on one of the defect's structures and on the perfect cell, with the atoms held. Those are the states that were stable in r²SCAN or might become so, and the hybrid hasn't tested any other charge. The valence-band top is the perfect cell's highest level, moved by r²SCAN's step from its k-point to the true top, and the gap of 0.9 eV is HSE06's by our DFT code.", "An electron that might trap itself beside it wasn't sought. Only the nearest neighbours are listed, so longer bonds may be left out."], "structure": {"cell": {"a": 5.886, "b": 9.886, "c": 6.114}, "sites": [["Al", "4a", 0, 0, 0], ["Si", "4c", 0.0001, 0.25, 0.4378], ["P", "4c", 0.1136, 0.25, 0.0878], ["P", "8d", 0.1101, 0.0588, 0.6068]], "relaxed_in": "r²SCAN", "starting_structure": "a measured one from the Crystallography Open Database"}, "values": {"host_band_gap_eV": 0.87, "stable_charges": [0], "transition_levels": []}, "ground_state": {"method": "r²SCAN", "program": "our DFT code", "energy_above_hull_meV_per_atom": 12, "magnetic_order": "none"}, "notes_on_the_results": {"notes": ["Charges from +2 to −2 were calculated, in a supercell of 80 atoms whose images lie 11.8 Å apart. There, at one mean-value k-point, away from Γ, VASP relaxed 16 defect structures with PBEsol, and then, with r²SCAN, the best at each charge that the defect held. A relaxation stops, often at its first step in the second functional, once it is predicted to gain under 4 meV more in the first or 8 meV in the second, and that gain is counted. One that runs out of steps may have up to 50 meV left. The size correction (after Kumagai and Oba) uses a static permittivity of 15 to 22 by axis. Of two sites it is on the one that is lowest at a charge of 0, by 0.16 eV in PBEsol. Its other charges were started only there, and on another site its levels may differ.", "The defect is neutral at every Fermi level, with no level found in the gap. No positive state was found to be stable in the gap. No negative state was found to be stable in the gap.", "Counting from the valence-band top, the study from r²SCAN's energies, in the same gap, has no level in the gap.", "At a charge of 0, it has 2 Si at 2.34 to 2.37 Å and 2 Al at 2.67 Å, where P had 2 Si at 2.24 to 2.28 Å and 2 Al at 2.62 Å.", "The remaining notes are on the crystal's structure and ground state.", "At its size, the gap in r²SCAN is typically 20 to 40% too narrow, by our tests, and can be under half the real one."]}, "run_times": {"this_property": ["Our DFT code, r²SCAN single point (20 atoms, 36 k-points): 7 s on 4 vCPUs (AMD EPYC).", "Our DFT code, HSE06 single point with band energies (20 atoms, 75 k-points, bands at 6 k-points): 4.6 min on 16 vCPUs (AMD EPYC).", "Our DFT code, r²SCAN single point with band energies (20 atoms, 75 k-points, bands at 4 k-points): 11 s on 4 vCPUs (AMD EPYC).", "Our DFT code, r²SCAN DFPT Γ-point phonons, permittivity and Born charges with their ground state (20 atoms, 48 k-points, 280-point k-mesh for the density and further k-points of its own for the field's response): 88 s on 16 vCPUs (AMD EPYC).", "pydefect, finite-size charge corrections, 12 runs: 3 s each on 4 vCPUs (AMD EPYC), summing to 36 s.", "Its runs, timed or not, include those on the perfect crystal, and the semilocal search for the defect's structures."]}}